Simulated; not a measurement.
{"material": "amorphous Si₉₃Al₇ oxide", "family": "silicate glasses and oxynitrides", "design": {"base": "Si", "second": "Al", "second_percent": 7, "third": null, "third_percent": 0, "fourth": null, "fourth_percent": 0, "nitrogen": 0}, "nominal_atomic_percent": {"Al": 2.36, "O": 66.27, "Si": 31.37}, "method": "One cell of this glass, which learned potentials quenched from the melt and DFT then relaxed. One cell's values scatter about the glass's. Springs kept the hot anions from pairing. So fast a quench leaves more disorder than a real glass has, and the composition may really crystallise or unmix. VASP then calculated the cells in r²SCAN+rVV10 at one k-point, without spin. A cell counts as relaxed if no force is over 0.15 eV/Å. A learned potential proposes how the ions follow a strain or a field, and directions in which it slides are pinned. That can leave one cell's modulus a fifth too high. The moduli are Voigt's averages, an upper bound. Neighbours are counted within 1.32 times the cation's usual distance to its three nearest anions, and their means are over the cations. The mean bond length averages each kind of bond's median. The formation energy is from the elements' crystals and molecules, whose runs had their own cutoff and k-meshes, with no correction. The electrons' responses are plain r²SCAN's. The spectrum is of independent electrons on a finer mesh, with the empty bands raised by HSE06's shift. Tauc's line is fitted where α is 30,000 to 200,000 per cm, and no gap is given where it ends well below the cells' lowest transitions. The index is at 633 nm, from ε∞ in a finite field, with that spectrum's dispersion.", "check_against_measurements": {"summary": "Against measurements on dense films and bulk glasses of oxides and oxynitrides, this method's mean error, and its root-mean-square error in a change, were: density 1% low and 5% (45 cases); Young's modulus 18% low and 21% (29 cases); index 1% high and 3% (34 cases); dielectric constant κ 3% low and 37% (76 cases); Tauc gap 13% low and 23% (31 cases, and 1 with no value). Over amorphous materials of all sorts, they were 1% high and 2% for 50 bond lengths, and 1% high and 13% for 53 coordination numbers. No formation energy or thermal conductivity was compared.", "properties": {"density": {"bar": "met", "least_change_taken_as_resolved": "12%"}, "Young's modulus": {"bar": "missed, with an error in a change of 21% (23% among films), against a bar of 11% and 64% for predicting no change", "least_change_taken_as_resolved": "26%"}, "refractive index": {"bar": "missed, with an error in a change of 4.1% among films, against a bar of 3.5% and 19% for predicting no change", "least_change_taken_as_resolved": "7%"}, "dielectric constant κ": {"bar": "missed, with an error in a change of 37% (45% among films), against a bar of 15% and 90% for predicting no change", "least_change_taken_as_resolved": "57%"}, "Tauc gap": {"bar": "missed, with an error in a change of 23%, against a bar of 9% and 39% for predicting no change", "least_change_taken_as_resolved": "26%"}, "mean bond length": {"bar": "missed, with an error in a change of 2.7% among films, against a bar of 2% and 22% for predicting no change", "least_change_taken_as_resolved": "4%"}, "mean coordination number": {"bar": "missed, with an error in a change of 13% (15% among films), against a bar of 10% and 69% for predicting no change", "least_change_taken_as_resolved": "17%"}}}, "atoms_in_the_cell": {"Al": 4, "O": 66, "Si": 30}, "density_g_per_cm3": 2.3, "youngs_modulus_gpa": 65.027, "mean_coordination": 3.971, "mean_bond_length_angstrom": 1.632, "formation_energy_ev_per_atom": -2.974, "static_dielectric_constant": 3.992, "refractive_index": 1.483, "tauc_gap_ev": 7.259, "bulk_modulus_gpa": 38.295, "shear_modulus_gpa": 26.716, "electronic_dielectric_constant": 2.176, "hse06_gap_between_levels_at_gamma_ev": 6.646, "failures": [], "structure_from_the_learned_potential": {"cubic_cell_side_angstrom": 11.344, "positions_angstrom": {"Al": [[4.013, 3.987, 8.518], [10.099, 3.198, 4.719], [9.959, 4.917, 9.835], [7.621, 8.755, 9.136]], "O": [[8.892, 8.383, 7.673], [0.318, 8.13, 7.693], [8.938, 8.802, 4.787], [8.39, 8.964, 2.082], [5.132, 0.619, 6.053], [2.501, 6.245, 6.29], [3.71, 2.657, 9.597], [4.106, 3.671, 6.846], [8.074, 4.726, 9.806], [8.17, 6.385, 0.627], [1.657, 6.237, 11.214], [10.295, 0.676, 7.84], [8.133, 9.424, 10.645], [4.355, 0.003, 3.642], [7.057, 7.145, 9.593], [3.513, 4.59, 0.756], [5.893, 3.494, 9.047], [1.447, 8.536, 1.283], [10.649, 3.446, 9.368], [3.106, 10.311, 5.741], [10.996, 10.831, 10.069], [6.589, 1.47, 4.058], [10.193, 2.89, 6.379], [10.094, 8.118, 0.358], [1.045, 1.523, 9.231], [1.279, 10.448, 8.09], [2.04, 3.862, 5.244], [10.711, 4.432, 3.841], [9.072, 2.21, 3.827], [9.666, 10.805, 0.913], [2.71, 1.463, 6.495], [1.465, 8.605, 10.018], [1.953, 10.236, 3.316], [1.172, 6.208, 4.087], [5.88, 5.363, 11.258], [7.238, 7.164, 5.93], [4.15, 2.475, 4.495], [5.515, 8.959, 1.51], [3.642, 7.911, 0.016], [10.891, 1.758, 0.046], [2.951, 8.162, 7.94], [10.415, 5.381, 0.062], [3.667, 5.488, 3.979], [1.43, 3.59, 10.922], [5.714, 6.864, 3.067], [4.021, 8.738, 3.758], [10.425, 6.509, 2.371], [4.994, 9.928, 10.427], [5.001, 6.631, 6.943], [5.471, 2.81, 0.256], [3.441, 5.6, 8.728], [8.364, 1.005, 6.061], [5.536, 4.372, 2.405], [10.144, 6.269, 8.824], [6.569, 9.933, 8.4], [3.323, 10.33, 1.046], [6.557, 9.245, 3.89], [5.836, 0.902, 9.702], [1.15, 4.753, 1.949], [0.873, 11.162, 1.123], [7.123, 4.922, 7.304], [9.929, 6.822, 6.194], [8.482, 11.058, 3.706], [8.271, 2.602, 8.15], [4.077, 11.011, 8.185], [6.051, 5.071, 4.95]], "Si": [[5.192, 2.31, 10.085], [3.468, 6.667, 7.513], [5.404, 10.764, 9.117], [7.237, 6.023, 10.704], [7.388, 3.889, 8.502], [5.097, 1.155, 4.513], [0.179, 5.501, 3.013], [10.299, 7.329, 7.704], [5.445, 8.444, 3.043], [1.559, 8.861, 8.432], [9.03, 9.341, 0.612], [0.352, 2.61, 10.241], [3.7, 0.156, 6.698], [10.932, 0.149, 0.215], [8.667, 7.834, 6.016], [2.34, 5.455, 4.902], [6.293, 5.911, 6.309], [5.222, 5.422, 3.599], [3.344, 10.162, 4.142], [5.085, 4.291, 0.856], [0.241, 0.202, 8.735], [8.113, 9.517, 3.568], [2.027, 7.787, 11.293], [3.221, 2.864, 5.784], [8.118, 1.093, 4.44], [1.917, 4.783, 0.536], [9.799, 6.605, 0.878], [9.313, 1.779, 7.147], [1.862, 10.054, 1.705], [4.394, 9.294, 0.403]]}}, "structure_relaxed_by_dft": {"cubic_cell_side_angstrom": 11.315, "positions_angstrom": {"Al": [[4.002, 3.972, 8.502], [10.077, 3.209, 4.7], [9.927, 4.896, 9.822], [7.586, 8.725, 9.096]], "O": [[8.872, 8.364, 7.652], [0.333, 8.095, 7.697], [8.948, 8.786, 4.772], [8.376, 8.927, 2.077], [5.107, 0.626, 6.047], [2.501, 6.227, 6.287], [3.689, 2.634, 9.565], [4.084, 3.668, 6.828], [8.049, 4.704, 9.796], [8.141, 6.382, 0.628], [1.646, 6.217, 11.159], [10.272, 0.673, 7.807], [8.08, 9.393, 10.61], [4.338, 11.308, 3.637], [7.028, 7.117, 9.548], [3.5, 4.58, 0.766], [5.868, 3.48, 9.021], [1.441, 8.492, 1.292], [10.631, 3.442, 9.326], [3.091, 10.275, 5.737], [10.968, 10.796, 10.031], [6.568, 1.467, 4.039], [10.163, 2.896, 6.357], [10.067, 8.106, 0.324], [1.056, 1.516, 9.206], [1.285, 10.426, 8.05], [2.016, 3.858, 5.219], [10.656, 4.457, 3.827], [9.051, 2.227, 3.807], [9.617, 10.787, 0.895], [2.685, 1.462, 6.476], [1.493, 8.61, 10.001], [1.933, 10.201, 3.317], [1.165, 6.222, 4.088], [5.856, 5.346, 11.229], [7.24, 7.137, 5.895], [4.128, 2.473, 4.475], [5.519, 8.942, 1.517], [3.649, 7.868, 0.037], [10.856, 1.754, 0.036], [2.968, 8.155, 7.919], [10.383, 5.36, 0.077], [3.659, 5.481, 3.969], [1.428, 3.576, 10.904], [5.721, 6.839, 3.067], [4.013, 8.702, 3.754], [10.399, 6.54, 2.365], [4.987, 9.886, 10.396], [5.005, 6.623, 6.928], [5.45, 2.791, 0.257], [3.447, 5.589, 8.721], [8.339, 1.003, 6.034], [5.529, 4.346, 2.405], [10.094, 6.256, 8.823], [6.538, 9.894, 8.345], [3.311, 10.288, 1.046], [6.553, 9.225, 3.901], [5.828, 0.888, 9.668], [1.144, 4.768, 1.954], [0.859, 11.12, 1.117], [7.119, 4.915, 7.297], [9.919, 6.794, 6.185], [8.475, 11.038, 3.681], [8.245, 2.586, 8.133], [4.044, 10.981, 8.179], [6.037, 5.034, 4.948]], "Si": [[5.171, 2.289, 10.057], [3.474, 6.653, 7.503], [5.386, 10.724, 9.085], [7.21, 6.008, 10.676], [7.366, 3.874, 8.488], [5.078, 1.154, 4.5], [0.172, 5.523, 3.012], [10.28, 7.306, 7.697], [5.446, 8.419, 3.049], [1.576, 8.847, 8.41], [8.99, 9.317, 0.6], [0.356, 2.605, 10.208], [3.675, 0.156, 6.69], [10.894, 0.146, 0.205], [8.663, 7.814, 5.995], [2.331, 5.452, 4.891], [6.289, 5.894, 6.293], [5.217, 5.398, 3.595], [3.328, 10.123, 4.138], [5.069, 4.272, 0.858], [0.247, 0.201, 8.701], [8.109, 9.496, 3.56], [2.031, 7.761, 11.266], [3.197, 2.862, 5.764], [8.101, 1.101, 4.411], [1.909, 4.776, 0.54], [9.771, 6.602, 0.872], [9.288, 1.776, 7.122], [1.848, 10.017, 1.706], [4.395, 9.26, 0.41]]}}, "run_times": ["melt and quench on the learned potential PET-MAD-S 1.6 (with VASP's single points, to correct its pressure), 6 runs (98 to 101 atoms): 4,573 to 7,019 s each on 4 vCPUs (AMD EPYC).", "r²SCAN+rVV10 relaxation in VASP, 6 runs (98 to 101 atoms): 194 to 429 s each on 16 vCPUs (AMD EPYC, Intel Xeon).", "r²SCAN response to a field in VASP, 4 runs (98 to 101 atoms): 795 to 1,609 s each on 16 vCPUs (AMD EPYC).", "r²SCAN+rVV10 force constants in VASP, 4 runs (98 to 101 atoms): 431 to 676 s each on 16 vCPUs (AMD EPYC, Intel Xeon).", "r²SCAN+rVV10 elastic constants in VASP, 6 runs (98 to 101 atoms): 704 to 1,877 s each on 16 vCPUs (AMD EPYC).", "HSE06 levels in VASP, 4 runs (98 to 101 atoms): 101 to 194 s each on 16 vCPUs (AMD EPYC, Intel Xeon).", "r²SCAN optical spectrum in VASP, 4 runs (98 to 101 atoms): 331 to 702 s each on 16 vCPUs (AMD EPYC, Intel Xeon).", "r²SCAN response to a field in VASP (again, by damped steps, as the Born charges had missed their sum rule), 3 runs (98 to 100 atoms): 1,915 to 2,421 s each on 16 vCPUs (AMD EPYC)."]}